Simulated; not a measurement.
{"formula": "Ge3Te2Se", "space_group": "P3m1", "property": "surface energy and band edges", "of": {"face": "(0 1 -1 1)", "terminations": ["half a plane of Ge, with Te2Se at 1.78 Å beneath it as cut", "half a plane of Ge, with Te2Se at 1.55 Å beneath it as cut"]}, "method": {"name": "r²SCAN+rVV10 on a slab", "program": "dft"}, "notes": ["The cut leaves half of one plane on each side, and a face that ends in a whole plane can have very different values.", "The cut breaks 14.2 Ge–Te (2.80 to 3.21 Å) and 5.5 Ge–Se (2.67 to 3.11 Å) bonds per nm², for the two new faces together.", "The slab's two sides differ, so its energy and stress are their means, and any pair of numbers is in the order of the terminations.", "The slab is bare and stoichiometric. A learned potential (PET-OMat) chose its cut.", "The values leave out spin–orbit coupling.", "The remaining notes are on the crystal's structure and ground state.", "Without spin–orbit coupling, a narrow gap in r²SCAN+rVV10 of a compound of Sb, Te, Hg or Tl can be too wide as well as too narrow.", "With spin–orbit coupling a gap in r²SCAN+rVV10 is usually too narrow, so it needn't be nearer the real one than the gap without."], "caution": "Some of these results are doubtful; see the notes after them.", "structure": {"cell": {"a": 4.093, "c": 10.596}, "sites": [["Ge", "1a", 0, 0, 0], ["Ge", "1b", "1/3", "2/3", 0.309], ["Ge", "1c", "2/3", "1/3", 0.6558], ["Te", "1a", 0, 0, 0.4506], ["Te", "1b", "1/3", "2/3", 0.797], ["Se", "1c", "2/3", "1/3", 0.1179]], "relaxed_in": "r²SCAN+rVV10", "starting_structure": "a calculated one from the Open Quantum Materials Database", "slab": {"atoms": 84, "thickness_A": 23.5, "surface_cell": {"a": 8.19, "b": 11.36, "gamma": 100.4}}}, "values": {"mean_surface_energy_J_per_m2": null, "ionisation_energy_eV": null, "electron_affinity_eV": null}, "ground_state": {"method": "r²SCAN+rVV10", "program": "dft", "energy_above_hull_meV_per_atom": 45, "magnetic_order": "none"}, "notes_on_the_results": {"notes": ["As cut, the slab has an electric field inside, from a polar cut or from charge that passes between its sides, and it wasn't relaxed. Another termination of this face needn't have one. Such a field tilts a slab's levels, and makes its energy depend on its thickness. So its figures are unreliable, and none is given as a value.", "The remaining notes are on the crystal's structure and ground state.", "Learned potentials relaxed some other structures of this formula and put them higher, and DFT didn't calculate them, so one may still be lower."], "on_the_method": {"known_error": "None applies, since it gives no value."}}, "run_times": {"this_property": ["The learned potential PET-OMat, first guess at the structure, which DFT may not use (6 atoms): 9 s on 4 vCPUs (AMD EPYC).", "The learned potential PET-OMat, screening and relaxations of candidate slabs, 6 runs (at most 128 atoms): from 28 s (1 face) to 2.9 min (13 faces) on 16 vCPUs, summing to 7.4 min.", "r²SCAN+rVV10 single point, 38 runs: from 12 s (12 atoms, 196 k-points, cell with vacuum) to 7.1 min (84 atoms, 35 k-points, cell with vacuum) on 16 vCPUs, summing to 71 min.", "r²SCAN+rVV10 single point, 8 runs: from 11 s (6 atoms, 196 k-points) to 57 s (12 atoms, 140 k-points) on 4 vCPUs (AMD EPYC), summing to 3.9 min.", "r²SCAN+rVV10 relaxation in a fixed cell, 6 runs (cell with vacuum): from 44 s (24 atoms, 18 k-points, 6 steps) to 2.7 min (72 atoms, 9 k-points, 7 steps) on 16 vCPUs (AMD EPYC), summing to 10 min.", "r²SCAN+rVV10 single point with band energies, 3 runs (cell with vacuum): from 78 s (36 atoms, 21 k-points, bands at 21 k-points) to 3.5 min (72 atoms, 12 k-points, bands at 14 k-points) on 16 vCPUs (AMD EPYC), summing to 8.0 min.", "r²SCAN+rVV10 single point with band energies (6 atoms, 144 k-points, bands at 1 k-point): 10 s on 4 vCPUs (AMD EPYC).", "HSE06 single point with band energies (6 atoms, 144 k-points, bands at 7 k-points): 41 s on 16 vCPUs (AMD EPYC).", "HSE06 single point (24 atoms, 8 k-points, cell with vacuum): 12 min on 16 vCPUs (AMD EPYC).", "HSE06 single point, 2 runs (48 atoms, 4 k-points, cell with vacuum): 2.1 to 2.2 min each on 16 vCPUs (AMD EPYC).", "Together these used 31 vCPU-hours.", "These runs were for 12 cuts of its faces together."]}}